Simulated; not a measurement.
{"guest": "P", "face": "NiAl(100)", "about": "P in place of Ni, from the face inwards. That bears on whether it gathers at the face of a growing film of NiAl, or is buried in it. The face was cut from the crystal with a = 2.88 Å, with Al outermost.", "method": "Plane-wave PAW DFT in VASP 6.6.1, with its usual datasets at 450 eV. rev-vdW-DF2 made the structures, from the proposals of the learned potential PET-MAD. RPBE, BEEF-vdW and r²SCAN+rVV10 are single points on those, with all lengths scaled to each one's own lattice. The face is an ideal one, in a small cell with no other defect, and energies are electronic unless they say otherwise. The slab is Al40Ni32, 11.5 Å thick with its lowest 24 atoms held, in a cell of 0.66 nm² by 25 Å. Its k-mesh is 3×3 for structures and 4×4 shifted for energies, which are extrapolated from a Gaussian smearing of 0.2 eV, and have a dipole correction. The slab's runs have no spin, and each state was tested for a magnet from one start in rev-vdW-DF2. Against rev-vdW-DF2's, lengths are +1.3% in RPBE, +0.7% in BEEF-vdW, -0.7% in r²SCAN+rVV10. The guest is counted from PH3 less 3/2 H2, in the gas, and the atom that it replaces from ferromagnetic solid Ni, which needn't be in equilibrium with this compound.", "search": "One Ni atom was replaced in each of 2 of its planes. At each site, PET-MAD relaxed 32 starts up to 1.5 Å off the site, and DFT the lowest one or two that stayed within 2.4 Å of it and left the other atoms on theirs. Any structure in which whole planes of the film had slid was set aside, even if lower, since these values are for the unfaulted film. The guest may be lower between the atoms, on top of the face, or where a neighbour has filled the site, none of which is sought here, and nor is any barrier.", "known_errors": ["Our check against measurements, mostly quoted ones, had only lone atoms in pure metals, with no halogen and only two on a lattice site. It added the interstitials' zero-point energies. For the deepest H's energy against the enthalpy of solution in the bulk, in 14 cases (H), rev-vdW-DF2 was off by a mean 0.11 eV (24% of their mean size), and by 21% in the changes between them, which met our mark. The first figure is 42% in RPBE, 52% in BEEF-vdW and 23% in r²SCAN+rVV10. For the face's state against the deepest, beside the enthalpy of segregation, in 15 cases (C, S, Si and H), rev-vdW-DF2 was off by a mean 0.29 eV (23% of their mean size), and by 56% in the changes between them, which missed our mark. The first figure is 25% in RPBE, 25% in BEEF-vdW and 30% in r²SCAN+rVV10. Those on a lattice site were off by 0.70 eV (50%) and 0.75 eV (79%), against measurements that we had marked beforehand as weak.", "In random samples, the differences between a case's states and tops moved by a mean 0.01 eV (1% of their mean size) and at most 0.10 eV, in 174 cases, with two more k-points each way in rev-vdW-DF2. Lone atoms' formation energies then moved by a mean 0.01 eV (1% of their mean size) and at most 0.14 eV, in 171 cases. The Bader charges' grid wasn't tested.", "Our DFT code, a second code with its own datasets, differed on the energies between states and tops by a mean 0.02 eV (1% of their mean size) and at most 0.14 eV, in 122 cases, and in r²SCAN+rVV10 by a mean 0.02 eV (1% of their mean size) and at most 0.15 eV, in 122 cases. It didn't repeat the formation energies.", "On lattice sites, a larger slab moved those differences in rev-vdW-DF2 by a mean 0.11 eV (13% of their mean size) and at most 0.53 eV, in 18 cases, and the formation energies by a mean 0.09 eV (5% of their mean size) and at most 0.59 eV, in 20 cases.", "Between the atoms, a larger slab moved those differences in rev-vdW-DF2 by a mean 0.08 eV (4% of their mean size) and at most 0.37 eV, in 9 cases, and the formation energies by a mean 0.05 eV (4% of their mean size) and at most 0.20 eV, in 9 cases.", "With three times the starts, on the same potential, 1 of 119 states and 1 of 15 tops were new or over 0.05 eV lower."], "sites": [{"site_under_the_outermost_atoms_Å": 1.4, "the_guest_lies": "in the site", "formation_energy_eV": {"rev-vdW-DF2": 1.43, "RPBE": 1.84, "BEEF-vdW": 1.61, "r²SCAN+rVV10": 1.9, "range": "0.47 eV, 28% of their mean size", "signs": "agree"}, "energy_over_that_at_4.3_Å_eV": {"rev-vdW-DF2": -0.51, "RPBE": -0.52, "BEEF-vdW": -0.53, "r²SCAN+rVV10": -0.44, "range": "0.09 eV, 18% of their mean size", "signs": "agree"}, "in_rev-vdW-DF2": {"move_off_the_site_Å": 0.35, "height_over_the_clean_face's_outermost_atoms_Å": -1.64, "nearest_neighbours_Å": {"Ni": [2.42, 2.45], "Al": [2.45, 2.45, 2.59, 2.59, 2.62, 2.62, 2.65, 2.65]}, "bader_charge_e": -1.85, "largest_move_of_a_film_atom_Å": 0.26, "it_and_its_neighbours_Å": "P 0.00 0.00 -1.64; Ni 1.70 1.70 -1.39; Al -0.25 2.10 -2.87; Al 2.10 -0.25 -2.87; Ni -0.13 -0.13 -4.08; Al -0.13 -2.29 -2.83; Al -2.29 -0.13 -2.83; Al -0.25 1.89 0.16; Al 1.89 -0.25 0.16; Al -0.11 -2.04 0.05; Al -2.04 -0.11 0.05"}}, {"site_under_the_outermost_atoms_Å": 4.3, "the_guest_lies": "in the site", "formation_energy_eV": {"rev-vdW-DF2": 1.95, "RPBE": 2.36, "BEEF-vdW": 2.14, "r²SCAN+rVV10": 2.34, "range": "0.41 eV, 19% of their mean size", "signs": "agree"}, "in_rev-vdW-DF2": {"move_off_the_site_Å": 0.26, "height_over_the_clean_face's_outermost_atoms_Å": -4.04, "nearest_neighbours_Å": {"Ni": [2.36], "Al": [2.57, 2.58, 2.58, 2.58, 2.63, 2.63, 2.63, 2.64]}, "bader_charge_e": -1.65, "largest_move_of_a_film_atom_Å": 0.32, "it_and_its_neighbours_Å": "P 0.00 0.00 -4.04; Ni 0.01 0.00 -1.69; Al -2.21 0.00 -2.73; Al 0.02 -2.22 -2.74; Al 0.02 2.22 -2.74; Al 2.23 0.00 -2.74; Al -2.02 0.00 -5.72; Al 0.02 -2.03 -5.72; Al 0.02 2.03 -5.72; Al 2.05 0.00 -5.71"}}], "doubts": ["Some of these results are doubtful; see the notes after them."], "notes_on_the_results": {"doubts": ["The clean slab may be a magnet, as its test with spin gave no usable energy.", "The state at 1.4 Å isn't the lowest that was found. A structure with the guest over 2.4 Å from the site lies 2.65 eV lower, in rev-vdW-DF2 on the structures' mesh, and such structures weren't sought for themselves."]}, "run_times": ["rev-vdW-DF2 single points on a crystal at several volumes in VASP, 2 runs (1 to 2 atoms): 356 to 381 s each on 16 vCPUs (AMD EPYC).", "RPBE single points on a crystal at several volumes in VASP, 2 runs (1 to 2 atoms): 28 to 41 s each on 16 vCPUs (AMD EPYC).", "BEEF-vdW single points on a crystal at several volumes in VASP, 2 runs (1 to 2 atoms): 380 to 385 s each on 16 vCPUs (AMD EPYC).", "r²SCAN+rVV10 single points on a crystal at several volumes in VASP, 2 runs (1 to 2 atoms): 86 to 106 s each on 16 vCPUs (AMD EPYC).", "a search with the learned potential PET-MAD, 3 runs (72 atoms): 48 to 86 s each on 16 vCPUs (AMD EPYC, Intel Xeon).", "rev-vdW-DF2 relaxation of a slab in VASP, with the learned potential PET-MAD choosing the steps, 6 runs (72 atoms): 341 to 1,320 s each on 16 vCPUs (AMD EPYC, Intel Xeon).", "rev-vdW-DF2 single point on a slab in VASP, with Bader's charges by critic2, 3 runs (72 atoms): 402 to 515 s each on 16 vCPUs (Intel Xeon).", "RPBE, BEEF-vdW and r²SCAN+rVV10 single points on a slab in VASP, 3 runs (72 atoms): 2,121 to 3,624 s each on 16 vCPUs (AMD EPYC, Intel Xeon).", "rev-vdW-DF2 test for spin in VASP, 3 runs (72 atoms): 1,949 to 5,121 s each on 16 vCPUs (AMD EPYC).", "rev-vdW-DF2 relaxation of a molecule, and its single points in four functionals, in VASP, 2 runs (2 to 4 atoms): 132 to 197 s each on 16 vCPUs (AMD EPYC)."]}